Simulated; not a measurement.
{"formula": "YAl3(BO3)4", "space_group": "R32", "property": "relaxed structure and ground state", "method": {"name": "BLYP", "program": "dft", "in_general": "The crystal is relaxed with density functional theory in a plane-wave PAW code, using BLYP, a GGA functional, with spin. DFT starts from a learned potential's guess (PET-MAD or PET-OMat) where that lies near the starting structure, and from the starting structure too where the guess goes far. A few collinear magnetic orders are tried wherever a moment survives, and the relaxation keeps the starting symmetry unless such an order lowers it. All this is at 0 K, for perfectly ordered crystals, without zero-point energy, spin–orbit coupling, a Hubbard U or long-range dispersion forces."}, "structure": {"cell": {"a": 9.4, "c": 7.395}, "sites": [["Y", "3a", 0, 0, 0], ["Al", "9d", 0.4453, 0, 0], ["B", "3b", 0, 0, 0.5], ["B", "9e", 0.5561, 0, 0.5], ["O", "9e", 0.1483, 0, 0.5], ["O", "9e", 0.4081, 0, 0.5], ["O", "18f", 0.0316, 0.8155, 0.1883]], "relaxed_in": "BLYP", "starting_structure": "a calculated one from the Materials Project", "before_relaxation": {"space_group": "R32", "cell": {"a": 9.365, "c": 7.312}, "sites": [["Y", "3a", 0, 0, 0], ["Al", "9d", 0.4448, 0, 0], ["B", "3b", 0, 0, 0.5], ["B", "9e", 0.5565, 0, 0.5], ["O", "9e", 0.1486, 0, 0.5], ["O", "9e", 0.4082, 0, 0.5], ["O", "18f", 0.0324, 0.8159, 0.1882]]}}, "values": {"volume_Å3_per_atom": 9.43, "density_g_per_cm3": 3.57, "formation_energy_eV_per_atom": -2.973, "band_gap_eV": 5.4, "least_direct_gap_eV": 5.47, "magnetic_order": "none"}, "notes_on_the_results": {"notes": ["Relaxed YAl₃(BO₃)₄: space group R32, 20 atoms in the primitive cell, 9.43 Å³ per atom, 3.57 g/cm³", "Neighbours: Y has 6 O at 2.36 Å [distorted YO₆ trigonal prism; 6 more O at 3.10 Å]. Al has 6 O (2 at 1.89, 2 at 1.95 and 2 at 1.96 Å) [AlO₆ octahedron, angles 77 to 99°]. B1 and B2 have 3 O at 1.38 to 1.39 Å. O1 and O2 have 1 B at 1.39 Å and 2 Al at 1.95 to 1.96 Å. O3 has 1 B at 1.38 Å, 1 Al at 1.89 Å (B–O–Al 134°) and 1 Y at 2.36 Å. The shortest Al–Al distance is 3.07 Å and Y–Al 3.70 Å.", "Formation energy: −2.973 eV per atom, from hcp Y (space group P6_3/mmc), fcc Al (space group Fm-3m), α-rhombohedral B (space group R-3m) and O₂ molecules.", "Magnetism: no moments survive from a start with parallel spins.", "Band gap (BLYP): 5.40 eV, indirect, from the zone-boundary point k = (0, 1, 0.5) to a point near k = (0.04, 0, 0.55). The least direct gap is 5.47 eV, at a point near k = (0.19, 0.05, 0.57). Here k is in the reciprocal axes of the conventional cell."]}, "run_times": {"this_calculation": ["BLYP single point, 2 runs (20 atoms): 8 s (208 k-points) and 9 s (4×4×4 k-mesh, spin-polarised) on 4 vCPUs (AMD EPYC).", "BLYP relaxation (20 atoms, 4×4×4 k-mesh, 9 steps): 46 s on 4 vCPUs (Intel Xeon).", "BLYP single point with band energies, 3 runs (20 atoms, 4×4×4 k-mesh): from 9 s (bands at 24 k-points) to 14 s (bands at 64 k-points) on 4 vCPUs (AMD EPYC), summing to 34 s.", "Together these used 6.5 vCPU-minutes."]}}